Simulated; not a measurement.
{"formula": "ScBi", "space_group": "Fm-3m", "property": "plasma frequency and Fermi velocity", "method": {"name": "r²SCAN+rVV10", "program": "The DFT code and BoltzTraP2 26.3.1", "known_error": "In our tests on 28 metals, its plasma frequencies missed the measured ones by 13% in the median and were mostly too high, most of all in the magnets Fe and FeSn, at 1.7 and 2.6 times the measured."}, "notes": ["BoltzTraP2 interpolated the bands from 145 irreducible k-points. The sums over the Fermi surface are at 300 K, without spin–orbit coupling. The plasma frequency is Drude's, unscreened. All electrons are taken to have one mean free path λ, which isn't calculated. Correlations that make electrons heavier are left out.", "The remaining notes are on the crystal's structure and ground state.", "A real form can lie above another if it is made at high pressure or temperature. DFT can also misrank two forms, as r²SCAN puts rutile above anatase, and hcp Co above bcc."], "values": {"plasma_frequency_eV": 2.57, "rms_fermi_velocity_1e5_m_per_s": 6.67, "resistivity_times_mean_free_path_1e-16_ohm_m2": 51.0}, "structure": {"cell": {"a": 5.983}, "sites": [["Sc", "4a", 0, 0, 0], ["Bi", "4b", 0.5, 0.5, 0.5]], "relaxed_in": "r²SCAN+rVV10", "starting_structure": "a calculated one from the Materials Project"}, "ground_state": {"method": "r²SCAN+rVV10", "program": "dft", "energy_above_hull_meV_per_atom": 6, "magnetic_order": "none"}, "notes_on_the_results": {"notes": ["The remaining notes are on the crystal's structure and ground state.", "The crystal lies 6 meV per atom above another structure of this formula, one from our own calculations in space group P6_3/mmc."]}, "run_times": {"this_property": ["r²SCAN+rVV10 single point with band energies, 3 runs (2 atoms, 9×9×9 k-mesh): from 3 s (bands at 320 k-points) to 5 s (bands at 145 k-points) on 4 vCPUs, summing to 12 s.", "BoltzTraP2, band interpolation and Boltzmann transport, 2 runs (2 atoms, 4 bands): 8 s (56 irreducible k-points) and 8 s (145 irreducible k-points) on 4 vCPUs (Intel Xeon).", "Together these used 1.9 vCPU-minutes."]}}